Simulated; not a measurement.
{"formula": "Sc5In2Bi2", "space_group": "Cmce", "property": "plasma frequency and Fermi velocity", "method": {"name": "r²SCAN+rVV10", "program": "The DFT code and BoltzTraP2 26.3.1", "known_error": "In our tests on 28 metals, its plasma frequencies missed the measured ones by 13% in the median and were mostly too high, most of all in the magnets Fe and FeSn, at 1.7 and 2.6 times the measured."}, "notes": ["BoltzTraP2 interpolated the bands from 620 irreducible k-points. The sums over the Fermi surface are at 300 K, without spin–orbit coupling. The plasma frequency is Drude's, unscreened. All electrons are taken to have one mean free path λ, which isn't calculated. Correlations that make electrons heavier are left out.", "These are the figures of the magnetic order that is given, and can change much with that order."], "caution": "The crystal's structure or ground state is in some doubt; see the notes after the results.", "structure": {"cell": {"a": 14.816, "b": 7.724, "c": 7.727}, "sites": [["Sc", "4a", 0, 0, 0], ["Sc", "16g", 0.1316, 0.1667, 0.3341], ["In", "8f", 0, 0.1334, 0.6325], ["Bi", "8d", 0.2055, 0, 0]], "relaxed_in": "r²SCAN+rVV10", "starting_structure": "a calculated one from the Alexandria database"}, "values": {"plasma_frequency_eV": 1.22, "rms_fermi_velocity_1e5_m_per_s": 1.53, "resistivity_times_mean_free_path_1e-16_ohm_m2": 58.0, "lowest_plasma_frequency_eV": 0.8, "highest_plasma_frequency_eV": 1.44, "resistivity_times_mean_free_path_along_best_axis_1e-16_ohm_m2": 41.8, "resistivity_times_mean_free_path_along_worst_axis_1e-16_ohm_m2": 112, "spin_polarisation_of_current_percent": 57}, "ground_state": {"method": "r²SCAN+rVV10", "program": "dft", "energy_above_hull_meV_per_atom": 0, "magnetic_order": "ferromagnetic", "kind_of_order_is_decided_in_this_method": false}, "notes_on_the_results": {"notes": ["The plasma frequency is 1.44 eV along c, 1.31 along b and 0.80 along a, with a root mean square of 1.22.", "The resistivity times λ is 41.8 × 10⁻¹⁶ Ω m² along c, 53.1 along b and 112 along a, with a harmonic mean of 58.0.", "The mean plasma frequency is 1.08 eV for the majority spin and 0.56 eV for the minority spin, which add in squares. In these sums the two spins have 0.38 and 0.22 states per eV and atom, with root-mean-square velocities of 1.70 and 1.16 × 10⁵ m/s. With one relaxation time, the current's spin polarisation is 57%, in favour of the majority spin.", "The remaining notes are on the crystal's structure and ground state.", "The magnetic order is undecided, since the lowest states are too close to rank with confidence. DFT often gives a metal weak moments that the real one lacks, so this one's may not be real."]}, "run_times": {"this_property": ["r²SCAN+rVV10 single point with band energies, 7 runs (18 atoms, 200 k-points, spin-polarised): from 61 s (bands at 39 k-points) to 2.9 min (bands at 620 k-points) on 16 vCPUs (AMD EPYC), summing to 15 min.", "BoltzTraP2, band interpolation and Boltzmann transport, 4 runs (18 atoms): from 4 s (18 bands, 39 irreducible k-points) to 8 s (20 bands, 620 irreducible k-points) on 4 vCPUs (Intel Xeon), summing to 22 s.", "Together these used 3.9 vCPU-hours."]}}